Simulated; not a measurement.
{"formula": "CaSi(BO3)2", "space_group": "R-3", "property": "point defect", "of": {"defect": "Ca vacancy"}, "method": {"name": "HSE06 supercell at one k-point, with the atoms held where r²SCAN left them after a search in PBEsol, and corrected for its size", "program": "VASP 6.6.1, with our DFT code for the band gap and the permittivities, and pydefect 0.10.1 for the correction", "known_error": "This sort of defect wasn't checked systematically, but donors' levels deeper than 0.1 eV were 0.3 eV from measured ones on average, and anion vacancies' 0.5 eV; it binds localised holes less deeply than our study in r²SCAN, by up to 2 eV in the widest gaps."}, "notes": ["Charges from +4 to −2 were calculated, in a supercell of 110 atoms whose images lie 10.6 Å apart. There, at one mean-value k-point, away from Γ, VASP relaxed 38 defect structures with PBEsol, and then, with r²SCAN, the best at each charge that the defect held. A relaxation stops, often at its first step in the second functional, once it is predicted to gain under 4 meV more in the first or 8 meV in the second, and that gain is counted. One that runs out of steps may have up to 50 meV left. The size correction (after Kumagai and Oba) uses a static permittivity of 7.3 to 9.0 by axis.", "Only the nearest neighbours are listed, so longer bonds may be left out.", "The remaining notes are on the crystal's structure and ground state.", "The gap in r²SCAN is typically 20 to 30% too narrow, by our tests."], "caution": "Some of these results are doubtful; see the notes after them.", "structure": {"cell": {"a": 4.616, "c": 15.314}, "sites": [["Ca", "3a", 0, 0, 0], ["Si", "3b", 0, 0, 0.5], ["B", "6c", 0, 0, 0.2307], ["O", "18f", 0.0102, 0.4048, 0.9016]], "relaxed_in": "r²SCAN", "starting_structure": "a calculated one from the Open Quantum Materials Database"}, "values": {"host_band_gap_eV": 7.85, "stable_charges": null, "transition_levels": [{"charges": "+3/+2", "above_valence_band_eV": null, "below_conduction_band_eV": null}, {"charges": "+2/0", "above_valence_band_eV": null, "below_conduction_band_eV": null}, {"charges": "0/-2", "above_valence_band_eV": 1.68, "below_conduction_band_eV": 6.17}]}, "ground_state": {"method": "r²SCAN", "program": "our DFT code", "energy_above_hull_meV_per_atom": 68, "magnetic_order": "none"}, "notes_on_the_results": {"notes": ["VASP then ran HSE06 on seven of the defect's structures and on the perfect cell, with the atoms held. Those are the states that were stable in r²SCAN or might become so, and the hybrid hasn't tested any other charge. The valence-band top is the perfect cell's highest level, moved by r²SCAN's step from its k-point to the true top, and the gap of 7.9 eV is HSE06's by our DFT code.", "The study in r²SCAN has these doubts. The closed shell at a charge of +2 came out unstable beside a stable open one, from whose structure it wasn't started. So a lower form or spin of it may have been missed, and its energy and levels aren't settled. By this method a hole also traps itself in the perfect crystal, by 0.94 eV, so no more than the rest of its depth binds it to the defect. The hybrid ran only on its structures, so a level beside a charge of +2 isn't settled here either.", "As the Fermi level rises through the gap, the defect's charge seems to go from +3 to +2, then 0, then −2. (+3/+2) isn't settled, and came out 1.01 eV above the valence-band top and 6.84 eV below the conduction-band bottom. (+2/0) isn't settled, and came out 1.20 eV above the valence-band top and 6.66 eV below the conduction-band bottom. It takes more than one electron at once (negative U), and there the charge +1 lies 0.10 eV higher. (0/−2) lies 1.68 eV above the valence-band top and 6.17 eV below the conduction-band bottom. It takes more than one electron at once (negative U), and there the charge −1 lies 0.12 eV higher.", "Counting from the valence-band top, the study from r²SCAN's energies, in the same gap, has (+4/+3) at 0.24 eV; (+3/−1) unsettled at 1.10 eV; (−1/−2) at 2.47 eV. That study's energy at a charge of −1 isn't plain r²SCAN's, whose self-interaction tends to spread a carrier. The trapped hole's energy is taken from its orbital, as calculated in the same structure without that carrier. Not all of that study's levels are settled.", "At a charge of −2, its 6 nearest O (at first 2.38 Å away) move about 0.05 Å outwards. At a charge of 0, one O atom nearby moves 2.1 Å towards the site, and then has 1 B at 1.34 Å and 1 Si at 1.82 Å, while one other O atom moves 2.0 Å, and two O have formed a bond of 1.46 Å. At a charge of +2, one O atom nearby moves 2.4 Å, into the empty site, and then has 2 O at 1.43 to 1.52 Å. At a charge of +3, with one unpaired electron and 77% of the atoms' spin on two O, one O atom nearby moves 2.0 Å, into the empty site, and then has 1 O at 1.18 Å, while one other O atom moves 1.7 Å towards the site.", "At a charge of +3, HSE06 leaves a force of 1.9 eV/Å, net of any in the perfect cell, on an atom, so that state might gain up to some tenths of an eV by relaxing. With self-interaction taken out, the study in r²SCAN traps a hole 2.47 eV from the valence-band top, at a charge of −1. Methods can differ by half an eV or more on such a carrier, even on one structure.", "At a charge of +4 and +2 at least one starting structure didn't settle, or rearranged the whole cell, and is left out. At a charge of 0 or above, the vacancy's holes can bond the anions around it in many ways. So further starting structures brought those anions together, or moved one towards the empty site. The most promising new structures, if any, were also relaxed in r²SCAN, and count where it finds them clearly lower. A still lower one isn't ruled out.", "HSE06 often makes so wide a gap too narrow, by a few tenths of an eV or, in the widest, by over 2 eV, so levels may lie further from one edge or both than is given, and one just inside the true gap may be missed."]}, "run_times": {"this_property": ["Our DFT code, r²SCAN single point (10 atoms, 100 k-points): 5 s on 4 vCPUs (AMD EPYC).", "Our DFT code, HSE06 single point with band energies (10 atoms, 4×4×4 k-mesh, bands at 2 k-points): 29 s on 16 vCPUs (AMD EPYC).", "Our DFT code, r²SCAN single point with band energies (10 atoms, 200 k-points, bands at 4 k-points): 9 s on 4 vCPUs (AMD EPYC).", "Our DFT code, r²SCAN DFPT Γ-point phonons, permittivity and Born charges with their ground state (10 atoms, 100 k-points, further k-points of its own for the field's response): 13 s on 16 vCPUs (AMD EPYC).", "pydefect, finite-size charge corrections, 49 runs: 2 to 7 s each on 4 vCPUs, summing to 2.0 min.", "Its runs, timed or not, include those on the perfect crystal, and the semilocal search for the defect's structures."]}}